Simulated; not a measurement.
{"formula": "La4BiSbN", "space_group": "Cmcm", "property": "Mössbauer parameters", "of": {"nucleus": "121Sb"}, "method": {"name": "r²SCAN+rVV10", "program": "dft", "known_error": "In our tests its isomer shifts missed 16 measured ones by 0.5 mm/s on average, and its quadrupole couplings missed 83 measured ones of various elements, three of them Sb's, by 10% in the median."}, "notes": ["The parameters are for atoms at rest. Velocities are for the γ ray of 37.13 keV. The coupling is eQVzz, for the ground level's tabulated quadrupole moment Q of −543 mb (Stone, IAEA, INDC(NDS)-0833, 2021).", "The hyperfine field rests on the calculated magnetic order, leaves out its orbital and dipolar parts, and isn't given as a value. At Sb in Pd₂MnSb it was 15% too large (Phys. Rev. C 13, OSTI 7362589).", "The isomer shift is against InSb, from the density at the nucleus by a straight line that is fitted to the measured shifts of 16 sites. In our tests that line put InSb itself at +0.47 mm/s, and not at zero. How well it ranks similar crystals hasn't been tested.", "Spin–orbit coupling is left out, which can move the gradients at and beside Bi and Sb. In our tests it moved some heavy elements' by next to nothing, and Bi's in Bi₂Se₃ by over half.", "The gradients are those of the magnetic state, whose order, uneven filling of the orbitals or slight distortion can give a site a gradient or an asymmetry that the structure's symmetry forbids.", "The remaining notes are on the crystal's structure and ground state.", "r²SCAN+rVV10 can give a metal moments that are too large, or that the real one lacks, and can choose the wrong order."], "structure": {"cell": {"a": 6.775, "b": 18.16, "c": 6.765}, "sites": [["La", "4c", 0, 0.0672, 0.25], ["La", "4c", 0, 0.4173, 0.25], ["La", "8d", 0.25, 0.25, 0], ["Bi", "4c", 0, 0.6095, 0.25], ["Sb", "4c", 0, 0.8865, 0.25], ["N", "4c", 0, 0.2875, 0.25]], "relaxed_in": "r²SCAN+rVV10", "starting_structure": "a calculated one from the Alexandria database"}, "values": {"sites": {"Sb": {"isomer_shift_mm_per_s": 1.46, "quadrupole_coupling_mm_per_s": -2.29, "Vzz_1e21_V_per_m2": 5.23, "asymmetry": 0.48, "Vzz_axis": "along c", "contact_hyperfine_field_T": null}}}, "ground_state": {"method": "r²SCAN+rVV10", "program": "dft", "energy_above_hull_meV_per_atom": 67, "magnetic_order": "antiferromagnetic"}, "notes_on_the_results": {"notes": ["At Sb the calculation gives a contact hyperfine field of size 4.7 T.", "By Löwdin's projections, Sb's valence shell holds 1.52 s and 3.84 p electrons, of which the p orbital along the axis of Vzz holds 1.27 electrons, and the two across it 1.28 each on average. These counts move charge from anions to cations, so they compare only between sites with like neighbours, and to about 0.03 electron. In our tests an imbalance of under 0.2 electron followed the gradient poorly. In a few test crystals an s electron was worth about −19 mm/s of shift, and a p electron +1."]}, "run_times": {"this_property": ["r²SCAN+rVV10 single point with electric field gradients, 2 runs (28 atoms, spin-polarised): 77 s (72 k-points) and 2.0 min (128 k-points) on 16 vCPUs (AMD EPYC).", "r²SCAN+rVV10 single point (28 atoms, 120 k-points, spin-polarised): 2.4 min on 16 vCPUs (AMD EPYC).", "Together these used 92 vCPU-minutes."]}}